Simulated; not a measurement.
{"formula": "UO2", "space_group": "Fm-3m", "property": "the elastic constants, and the bulk, shear and Young's moduli", "method": {"name": "small strains, starting from the crystal as relaxed in vdW-DF2", "program": "VASP 6.6.1", "run_in": "vdW-DF2", "as_run": ["VASP strained the relaxed crystal, in vdW-DF2."], "in_general": "The cell is strained slightly along each independent direction, its atoms are relaxed, and the elastic constants are read from the stresses, in the ground state's own method and magnetic order. The moduli are Hill's means for a dense polycrystal at 0 K. They say how a perfect crystal gives at first, and nothing of when it yields or breaks. Our DFT code, VASP or ABINIT gives the forces and stresses, and our own scripts fit the constants to them. Outside our DFT code they also relax the atoms, and they correct VASP's stress for its cutoff.", "caveats": ["The ground state's runs didn't search the filling of the open d or f shell, so a state of lower energy, perhaps with a gap, may have been missed."]}, "notes": ["VASP strained the relaxed crystal, in vdW-DF2."], "caution": "Some of these results are doubtful; see the notes after them.", "values": {"bulk_modulus_in_GPa": null, "shear_modulus_in_GPa": null, "Young's_modulus_in_GPa": null}, "structure": {"cell": {"a": 5.587}, "sites": [["U", "4a", 0, 0, 0], ["O", "8c", 0.25, 0.25, 0.25]], "relaxed_in": "vdW-DF2", "starting_structure": "a measured one from the Crystallography Open Database"}, "notes_on_the_results": {"notes": ["Stiffness: no reliable result. A strained cell lies 0.9 meV per atom higher than it would if its stress were linear in the strain, so the stresses give no reliable elastic constants. That can happen where a strain lets an open shell's orbitals or spins settle into another state, or where the crystal is near an instability.", "A linear fit to the stresses all the same gives, in GPa, C₁₁ = 313, C₁₂ = 85.5, C₄₄ = 9.0 (atoms relaxed under strains of about 2%, averaged over magnetic domains). By those the crystal would be mechanically unstable. These numbers may be far off, and don't count as results."]}, "run_times": {"this_calculation": ["The learned potential PET-OMat, finite-difference Hessian to precondition DFT's relaxation, 5 runs (12 atoms): 1 to 8 s each on 4 vCPUs (AMD EPYC), summing to 30 s.", "VASP, vdW-DF2 relaxation in a fixed cell for the elastic constants, 5 runs (12 atoms, 10×10×10 k-mesh, spin-polarised): from 10 min (1 step) to 4.2 h (5 steps) on 16 vCPUs (AMD EPYC), summing to 8.9 h.", "Together these used 143 vCPU-hours."]}}